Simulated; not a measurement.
{"formula": "Y3PdCu3", "space_group": "Imm2", "property": "plasma frequency and Fermi velocity", "method": {"name": "r²SCAN", "program": "The DFT code and BoltzTraP2 26.3.1", "known_error": "In our tests on 28 metals, its plasma frequencies missed the measured ones by 13% in the median and were mostly too high, most of all in the magnets Fe and FeSn, at 1.7 and 2.6 times the measured."}, "notes": ["BoltzTraP2 interpolated the bands from 268 irreducible k-points. The sums over the Fermi surface are at 300 K, without spin–orbit coupling. The plasma frequency is Drude's, unscreened. All electrons are taken to have one mean free path λ, which isn't calculated. Correlations that make electrons heavier are left out."], "values": {"plasma_frequency_eV": 3.8, "rms_fermi_velocity_1e5_m_per_s": 4.05, "resistivity_times_mean_free_path_1e-16_ohm_m2": 15.2, "lowest_plasma_frequency_eV": 3.53, "highest_plasma_frequency_eV": 4.23, "resistivity_times_mean_free_path_along_best_axis_1e-16_ohm_m2": 11.9, "resistivity_times_mean_free_path_along_worst_axis_1e-16_ohm_m2": 18.4}, "structure": {"cell": {"a": 3.735, "b": 4.241, "c": 18.327}, "sites": [["Y", "2a", 0, 0, 0], ["Y", "2a", 0, 0, 0.3675], ["Y", "2b", 0, 0.5, 0.1825], ["Pd", "2b", 0, 0.5, 0.6176], ["Cu", "2a", 0, 0, 0.5367], ["Cu", "2a", 0, 0, 0.8224], ["Cu", "2b", 0, 0.5, 0.7526]], "relaxed_in": "r²SCAN", "starting_structure": "a calculated one from the Alexandria database"}, "ground_state": {"method": "r²SCAN", "program": "dft", "energy_above_hull_meV_per_atom": 58, "magnetic_order": "none"}, "notes_on_the_results": {"notes": ["The plasma frequency is 4.23 eV along b, 3.59 along c and 3.53 along a, with a root mean square of 3.80. On their own k-mesh, these sums have 0.70 states per eV and atom at the Fermi level.", "The resistivity times λ is 11.9 × 10⁻¹⁶ Ω m² along b, 16.7 along a and 18.4 along c, with a harmonic mean of 15.2."]}, "run_times": {"this_property": ["r²SCAN single point with band energies (7 atoms, 392 k-points, bands at 98 k-points): 47 s on 4 vCPUs (Intel Xeon).", "r²SCAN single point with band energies, 2 runs (7 atoms, 392 k-points): 35 s (bands at 268 k-points) and 36 s (bands at 320 k-points) on 16 vCPUs (Intel Xeon).", "BoltzTraP2, band interpolation and Boltzmann transport, 2 runs (7 atoms, 9 bands): 3 s (98 irreducible k-points) and 3 s (268 irreducible k-points) on 4 vCPUs (AMD EPYC).", "Together these used 22 vCPU-minutes."]}}